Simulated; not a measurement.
{"formula": "CuGaSe2", "space_group": "I-42d", "property": "sound speeds, the Debye temperature, and rough estimates of the thermal conductivity", "method": {"name": "Christoffel's equation for sound, starting from the crystal as relaxed in revPBE+D3", "program": "dft", "run_in": "revPBE+D3", "by_quantity": ["Debye temperature, longitudinal speed of sound, transverse speed of sound: revPBE+D3, from the elastic constants"], "in_general": "The elastic constants, from strained cells in the ground state's own method, give the speeds and the Debye temperature. Cahill's model gives the conductivity of a glass, and Slack's formula a rough one for the crystal, with no scattering calculated and the anharmonicity guessed from Poisson's ratio. In our test on 51 measured crystals, with r²SCAN's elastic constants, Slack's was typically off by a factor of 2.6, either way. The ground state's own program gives the stresses. Our own scripts fit the elastic constants to them, and apply the published formulas."}, "values": {"longitudinal_sound_speed_of_a_polycrystal_in_km/s": 4.39, "shear_sound_speed_of_a_polycrystal_in_km/s": 2.25, "Debye_mean_of_the_sound_speeds_in_km/s": 2.49, "highest_sound_speed_in_any_direction_in_km/s": 4.7, "lowest_sound_speed_in_any_direction_in_km/s": 1.74, "acoustic_impedance_of_a_polycrystal_in_MRayl": 24.8, "Debye_temperature_from_the_elastic_constants_in_K": 267, "least_lattice_thermal_conductivity_at_300_K_by_Cahill's_model_in_W/(m_K)": 0.6, "lattice_thermal_conductivity_at_300_K_by_Slack's_formula_in_W/(m_K)": 2.7}, "structure": {"cell": {"a": 5.57, "c": 11.036}, "sites": [["Cu", "4a", 0, 0, 0], ["Ga", "4b", 0, 0, 0.5], ["Se", "8d", 0.2436, 0.25, 0.125]], "relaxed_in": "revPBE+D3", "starting_structure": "a measured one from the Crystallography Open Database"}, "notes_on_the_results": {"notes": ["Sound, from the elastic constants by the DFT code's revPBE+D3: in a polycrystal 4.39 km/s lengthwise and 2.25 in shear, from a bulk modulus of 70.9 GPa, a shear modulus of 28.7 GPa and a density of 5.65 g/cm³. Its acoustic impedance is 24.8 MRayl.", "The three waves' speeds in km/s are 4.08, 2.69 and 2.67 along a; 4.06, 2.67 and 2.67 along c. Over all directions they range from 1.74 to 4.70.", "Debye temperature: 267 K, from a mean speed of 2.49 km/s, which is over the single crystal's directions and weights the slowest waves most.", "Cahill's model gives 0.60 W/(m K) at 300 K for the conductivity that its lattice would have as a glass, which is roughly the least that it could have.", "Slack's formula gives 2.7 W/(m K) at 300 K, for 8 atoms in the primitive cell and a Grüneisen parameter of 1.92, which is only guessed from Poisson's ratio, 0.32. No scattering of phonons was calculated."]}, "run_times": {"this_calculation": ["revPBE+D3 relaxation in a fixed cell for the elastic constants, 4 runs (8 atoms, 12×12×12 k-mesh): from 87 s (6 steps) to 2.2 min (5 steps) on 16 vCPUs (AMD EPYC), summing to 7.3 min."]}}